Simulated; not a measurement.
{"formula": "Ba4HfO6", "space_group": "R-3c", "property": "relaxed structure and formation energy", "method": {"name": "r²SCAN", "program": "dft", "known_error": "On oxides and halides in our tests, it missed measured formation enthalpies by 0.07 eV per atom and volumes by 1% on average. Its competing phases and elements may have used any of our builds. Put on one zero, their energies agreed within 0.13 meV per atom in nine of ten, but about one magnetic run in fifty ended in another state."}, "notes": ["A learned potential took the relaxation's first steps, and DFT finished it. No distortion of lower symmetry was looked for, except any that an order of spins or orbitals brings, so the crystal may be unstable against one.", "The values with spin–orbit coupling rest on a further run, with no atom moved. All the others leave it out.", "The hull is built from a list of measured and predicted phases of these elements, in the same method. Most of those were relaxed by a learned potential and then loosely by DFT, which in a few left the potential's cell as it was.", "In our tests the cohesive energies of 22 transition metals missed by 0.4 eV per atom on average, and a compound carries its elements' errors in proportion.", "A label such as Ba1 counts that element's sites, in the structure's order.", "The formation energy is relative to bcc Ba, hcp Hf and O₂ molecules.", "Our list of phases has no other structure of this formula, so none was compared.", "The relaxed crystal is itself among the listed phases, one from the Materials Project.", "The gap in r²SCAN is typically 20 to 30% too narrow, by our tests."], "structure": {"cell": {"a": 10.391, "c": 12.909}, "sites": [["Ba", "6a", 0, 0, 0.25], ["Ba", "18e", 0.3612, 0, 0.25], ["Hf", "6b", 0, 0, 0], ["O", "36f", 0.0229, 0.1762, 0.4043]], "relaxed_in": "r²SCAN", "before_relaxation": {"source": "a calculated one from the Alexandria database", "space_group": "R-3c", "cell": {"a": 10.52, "c": 13.015}, "sites": [["Ba", "6a", 0, 0, 0.25], ["Ba", "18e", 0.3622, 0, 0.25], ["Hf", "6b", 0, 0, 0], ["O", "36f", 0.0222, 0.175, 0.4045]]}}, "values": {"formation_energy_eV_per_atom": -3.123, "energy_above_hull_meV_per_atom": 58, "cohesive_energy_eV_per_atom": 5.99, "band_gap_eV": 3.52, "gap_is_direct": true, "least_direct_gap_eV": 3.52, "density_g_per_cm3": 6.8, "volume_Å3_per_atom": 18.29, "magnetic_order": "none", "formation_energy_with_spin_orbit_eV_per_atom": -3.123, "band_gap_with_spin_orbit_eV": 3.51, "least_direct_gap_with_spin_orbit_eV": 3.51, "dimensions_of_bonding": 3, "is_polar": false, "nearest_neighbours_Å": {"Hf–O": 2.12, "Ba–O": 2.63}, "neighbours": {"Ba1": "6 O at 2.63 Å [distorted BaO₆ trigonal prism]", "Ba2": "8 O at 2.81 to 2.96 Å", "Hf": "6 O at 2.12 Å [HfO₆ octahedron]", "O": "1 Hf at 2.12 Å and 5 Ba at 2.63 to 2.96 Å"}, "shortest_distances_of_other_pairs_Å": {"Ba–Hf": 3.23, "Ba–Ba": 3.75}, "lowest_mixture_of_other_formulas": [{"formula": "Ba2HfO4", "space_group": "I4/mmm", "share_of_atoms": 0.636, "formation_energy_eV_per_atom": -3.422, "structure_is_from": "the Materials Project"}, {"formula": "BaO", "space_group": "Fm-3m", "share_of_atoms": 0.364, "formation_energy_eV_per_atom": -2.759, "structure_is_from": "the Materials Project"}], "energy_above_that_mixture_meV_per_atom": 58}, "notes_on_the_results": {"notes": ["Through its 6 O, Ba1 shares faces with 2 Hf, edges with 9 Ba, and corners with 6 Ba (Ba–O–Ba 173°). Through its 8 O, Ba2 shares faces with 4 Ba and 2 Hf, edges with 7 Ba, and corners with 6 Ba and 2 Hf. Through its 6 O, Hf shares faces with 8 Ba, and corners with 6 Ba.", "No moments survive from a start with parallel spins.", "The band gap is direct, at Γ."]}, "run_times": {"relaxation_and_ground_state": ["The learned potential PET-MAD, first guess at the structure, which DFT may not use (22 atoms): 13 s on 4 vCPUs (Intel Xeon).", "r²SCAN single point, 3 runs (22 atoms): from 12 s (3×3×3 k-mesh) to 19 s (108 k-points) on 4 vCPUs (AMD EPYC), summing to 47 s.", "r²SCAN relaxation (22 atoms, 3×3×3 k-mesh, 4 steps): 14 s on 4 vCPUs (AMD EPYC).", "r²SCAN single point with band energies (22 atoms, 3×3×3 k-mesh, bands at 23 k-points): 7 s on 16 vCPUs (AMD EPYC).", "r²SCAN single point with band energies (22 atoms, 3×3×3 k-mesh, bands at 3 k-points): 11 s on 4 vCPUs (AMD EPYC).", "r²SCAN+SOC single point with band energies (22 atoms, 3×3×3 k-mesh, bands at 8 k-points): 15 s on 16 vCPUs (AMD EPYC).", "Together these used 12 vCPU-minutes."]}}